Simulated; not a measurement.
{"formula": "Hf6Co5Ni", "space_group": "Immm", "property": "magnetic ground state among collinear orders", "method": {"name": "r²SCAN", "program": "dft", "known_error": "On metals of V to Ni other than oxides and halides in our tests, it told rightly whether a magnet has a net moment or is an antiferromagnet in 82 of 96, made strong magnets' net moments 14% too large on average, and gave moments to 13 of 22 that have no magnetic order. Its competing phases and elements may have used any of our builds. Put on one zero, their energies agreed within 0.13 meV per atom in nine of ten, but about one magnetic run in fifty ended in another state."}, "notes": ["The moments are spins alone, and a site's is that within a sphere whose radius is about 0.4 of its atom's shortest bond.", "A label such as Hf1 counts that element's sites, in the structure's order.", "The values with spin–orbit coupling rest on a further run, with no atom moved and the spins started along c. All the others leave it out.", "The polarisation is averaged over about 0.1 eV.", "Moments that are too large can reverse the polarisation's sign, as they do in iron.", "r²SCAN puts the magnetic metals Cr, Fe and Co too low in energy beside many of their compounds, so one that has been made can seem unstable, most of all where that element is among its competing phases.", "In our tests r²SCAN made most magnetic metals' net moments too large, a few by over half. A weak moment can be several times too large, and even a large one may not be real."], "caution": "Some of these results are doubtful; see the notes after them.", "structure": {"cell": {"a": 4.483, "b": 6.327, "c": 13.452}, "sites": [["Hf", "4g", 0, 0.2504, 0], ["Hf", "8l", 0, 0.2494, 0.3335], ["Co", "2b", 0, 0.5, 0.5], ["Co", "4i", 0, 0, 0.1656], ["Co", "4j", 0.5, 0, 0.3332], ["Ni", "2c", 0.5, 0.5, 0]], "relaxed_in": "r²SCAN", "starting_structure": "a calculated one from the Alexandria database"}, "values": {"magnetic_order": "ferrimagnetic", "kind_of_order_is_decided_in_this_method": true, "net_moment_μB_per_formula_unit": 3.96, "magnetisation_T": 0.24, "site_moments_μB": {"Hf1": -0.2, "Hf2": -0.19, "Co1": 1.41, "Co2": 1.45, "Co3": 1.42, "Ni": -0.46}, "spin_polarisation_at_fermi_level_percent": 18, "with_spin_orbit": {"sizes_of_spin_moments_μB": {"Hf": 0.19, "Co": 1.42, "Ni": 0.47}, "net_spin_moment_μB_per_formula_unit": 3.93}, "without_it_on_the_same_k_points": {"sizes_of_spin_moments_μB": {"Hf": 0.19, "Co": 1.42, "Ni": 0.49}, "net_spin_moment_μB_per_formula_unit": 3.86}, "list_of_orders": [{"order": "parallel spins on Co1, Co2 and Co3 with Ni opposed", "energy_meV_per_magnetic_atom": 0}, {"order": "spins opposed in half of the Co2–Co3 pairs at 3.16 Å, none of the Co1–Co2 pairs at 3.16 Å and none of the Co2–Co3 pairs at 3.18 Å (no moment on Ni)", "energy_meV_per_magnetic_atom": 32}, {"order": "spins opposed in half of the Co1–Ni pairs at 3.16 Å, half of the Co2–Co3 pairs at 3.16 Å, none of the Co1–Co2 pairs at 3.16 Å and none of the Co2–Co3 pairs at 3.18 Å", "energy_meV_per_magnetic_atom": 33}, {"order": "spins opposed in all of the Co1–Ni pairs at 3.16 Å, none of the Co2–Co3 pairs at 3.16 Å, half of the Co1–Co2 pairs at 3.16 Å and half of the Co2–Co3 pairs at 3.18 Å", "energy_meV_per_magnetic_atom": 74}]}, "ground_state": {"method": "r²SCAN", "program": "dft", "energy_above_hull_meV_per_atom": 34}, "notes_on_the_results": {"notes": ["By their coarse meshes of k-points, the list's energies can be several meV off.", "This is the lowest state found from 24 collinear starts. The list's distances and energies, per Co, are from rougher runs with fewer k-points, on the structure relaxed from parallel spins. With the two compared states relaxed and with the full k-points, the best other state whose large spins aren't parallel lies 27 meV per Co higher. The list leaves out further states, from +59 up."]}}